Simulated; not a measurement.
{"formula": "MgGeS3", "space_group": "C2/m", "property": "electric field gradients and quadrupole couplings", "method": {"name": "r²SCAN+rVV10", "program": "dft", "known_error": "In our tests on 74 crystals, 83 quadrupole couplings of various elements lay typically 10% from the measured ones, and within 25% four times in five, though small ones can be far off."}, "notes": ["The gradients are for atoms at rest. Vzz is the tensor's principal value of largest size. A coupling is the size of eQVzz/h, for the isotope's tabulated quadrupole moment Q (Stone, IAEA, INDC(NDS)-0833, 2021). A site's number counts its element's sites in the structure's order.", "The remaining notes are on the crystal's structure and ground state.", "The gap in r²SCAN+rVV10 is typically 20 to 30% too narrow, by our tests."], "caution": "Some of these results are doubtful; see the notes after them.", "values": {"sites": {"Mg": {"Vzz_1e21_V_per_m2": 1.85, "asymmetry": 0.06, "Vzz_axis": "at 89° to its shortest bond (to S)", "isotope": "25Mg", "quadrupole_coupling_size_MHz": 8.88, "highest_NQR_line_MHz": 2.66}, "Ge": {"Vzz_1e21_V_per_m2": -4.18, "asymmetry": 0.84, "isotope": "73Ge", "quadrupole_coupling_size_MHz": 19.8, "highest_NQR_line_MHz": 3.1}, "S1": {"Vzz_1e21_V_per_m2": -20.2, "asymmetry": 0.55, "isotope": "33S", "quadrupole_coupling_size_MHz": 33.8, "highest_NQR_line_MHz": 17.8}, "S2": {"Vzz_1e21_V_per_m2": 13.0, "asymmetry": 0.19, "isotope": "33S", "quadrupole_coupling_size_MHz": 21.8, "highest_NQR_line_MHz": 10.9}, "S3": {"Vzz_1e21_V_per_m2": 15.8, "asymmetry": 0.01, "isotope": "33S", "quadrupole_coupling_size_MHz": 26.4, "highest_NQR_line_MHz": 13.2}}}, "structure": {"cell": {"a": 12.422, "b": 3.57, "c": 9.916, "beta": 93.73}, "sites": [["Mg", "4i", 0.1449, 0, 0.3993], ["Ge", "4i", 0.421, 0, 0.213], ["S", "4i", 0.1427, 0, 0.9057], ["S", "4i", 0.3498, 0, 0.4159], ["S", "4i", 0.4029, 0, 0.767]], "relaxed_in": "r²SCAN+rVV10", "starting_structure": "a calculated one from the Alexandria database"}, "ground_state": {"method": "r²SCAN+rVV10", "program": "dft", "energy_above_hull_meV_per_atom": 88, "magnetic_order": "none"}, "notes_on_the_results": {"notes": ["Where the asymmetry is near 1, Vzz's sign and axis say little."]}, "run_times": {"this_property": ["r²SCAN+rVV10 single point with electric field gradients (10 atoms, 180 k-points): 7 s on 16 vCPUs (AMD EPYC)."]}}